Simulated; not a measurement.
{"material": "amorphous Si₆₇B₃₃ oxynitride with 14% N", "nominal_atomic_percent": {"B": 12.15, "N": 8.84, "O": 54.32, "Si": 24.68}, "how_its_cells_were_made": "The learned potential PET-MAD-S 1.6 cooled 6 melts of about 101 atoms (starting temperature 4100 to 4500 K) at 110 to 120 K/ps, with its pressure corrected to DFT's, to 45% of their starting temperature, and then to 300 K in a few ps. VASP, in r²SCAN+rVV10 without spin, then relaxed each glass's atoms and volume at 0 K. Springs kept the hot anions from pairing. So fast a quench leaves more disorder than a real glass has, and the composition may really crystallise or unmix.", "caution": "Some of these results are doubtful; see the notes after them.", "cell": "Number 1 of 6. One cell's values scatter about the glass's.", "atoms_in_the_cell": {"B": 13, "N": 9, "O": 56, "Si": 25}, "structure": {"method": "A learned potential's quench, last relaxed in r²SCAN+rVV10 by our DFT code.", "cubic_cell_side_angstrom": 11.082, "positions_angstrom": {"B": [[3.59, 10.36, 8.17], [9.68, 10.08, 4.61], [0.72, 6.94, 9.95], [6.48, 0.49, 5.1], [3.84, 5.89, 7.88], [11.03, 4.27, 6.01], [10.92, 0.68, 9.88], [4.67, 10.56, 6.59], [6.11, 5.35, 8.86], [0.17, 3.4, 2.15], [8.91, 1.97, 9.26], [6.83, 2.43, 3.69], [1.37, 2.4, 5.37]], "N": [[1.26, 3.72, 5.81], [1.54, 1.23, 4.93], [5.02, 5.07, 7.94], [8.52, 2.35, 10.6], [5.3, 5.79, 2.61], [6.74, 0.96, 3.72], [6.61, 9.25, 10.19], [10.6, 0.37, 0.19], [5.0, 9.79, 7.79]], "O": [[4.75, 10.62, 0.83], [8.73, 4.95, 0.11], [5.74, 3.19, 3.4], [10.95, 6.31, 10.81], [0.18, 9.1, 1.73], [5.38, 10.85, 5.43], [1.01, 0.34, 2.5], [10.08, 7.43, 3.47], [9.71, 7.75, 7.2], [0.63, 6.86, 8.58], [1.57, 7.87, 3.73], [8.02, 3.03, 3.95], [3.25, 1.44, 2.76], [3.67, 0.26, 9.33], [10.68, 2.91, 1.01], [8.03, 7.87, 5.24], [10.46, 3.92, 3.14], [1.53, 3.38, 2.25], [8.71, 5.46, 4.44], [1.1, 0.72, 9.4], [5.49, 5.35, 5.34], [3.63, 6.8, 8.84], [6.26, 2.95, 6.82], [10.92, 5.54, 6.46], [2.12, 10.45, 0.32], [6.63, 3.78, 1.06], [4.02, 3.66, 1.49], [3.1, 5.24, 4.31], [5.84, 8.59, 1.77], [3.86, 3.45, 6.06], [8.92, 1.37, 2.14], [3.17, 8.64, 1.95], [1.71, 7.71, 10.43], [9.5, 5.55, 8.72], [3.97, 8.63, 10.56], [3.42, 11.03, 6.87], [7.66, 7.11, 2.71], [9.28, 10.04, 5.91], [10.96, 9.72, 4.31], [6.55, 6.65, 8.92], [9.95, 1.11, 9.04], [8.67, 7.47, 10.3], [6.48, 6.67, 0.33], [8.34, 2.48, 8.13], [7.37, 10.65, 1.37], [6.7, 4.31, 9.57], [2.93, 10.14, 3.98], [4.17, 7.64, 4.23], [6.76, 0.56, 8.55], [9.94, 3.53, 5.64], [2.6, 1.93, 0.19], [8.8, 10.26, 3.57], [2.59, 9.34, 8.45], [7.39, 0.88, 6.05], [2.87, 5.72, 6.91], [7.59, 9.18, 7.68]], "Si": [[9.61, 1.73, 0.74], [2.47, 0.7, 10.25], [2.84, 2.58, 1.68], [5.44, 4.12, 2.11], [6.28, 7.03, 1.89], [0.59, 10.58, 1.22], [9.27, 3.97, 4.23], [5.26, 4.16, 6.51], [8.6, 8.71, 6.54], [2.22, 0.49, 3.63], [7.92, 0.24, 2.74], [3.01, 8.58, 3.56], [8.61, 6.99, 3.99], [6.46, 10.0, 8.57], [7.05, 7.57, 10.17], [0.16, 8.51, 3.28], [6.18, 9.8, 0.71], [7.14, 1.7, 7.41], [2.73, 4.58, 5.75], [3.54, 9.54, 0.71], [9.44, 6.04, 10.28], [7.59, 3.84, 10.84], [10.43, 6.42, 7.7], [4.54, 6.02, 4.16], [2.94, 8.12, 9.42]]}}, "density": {"method": "The volume that VASP's r²SCAN+rVV10 gave after the learned potential's quench.", "known_error": "It was 4% from the measured density (root mean square) in 45 oxide glasses and dense films.", "g_per_cm3": 2.28}, "thermal_conductivity": {"method": "Calculated by the harmonic theory of Allen and Feldman, in r²SCAN+rVV10 without spin, by our plane-wave PAW DFT code. That relaxed the cell's atoms again at its volume, to 0.003 eV/Å, and found its force constants by perturbation theory, at 500 eV and Γ. They were interpolated to 4×4×4 wavevectors, with the long-ranged forces of the Born charges. A mode's diffusivity sums its couplings to the others by the heat flux, and we gave that sum's delta function a Gaussian's standard deviation of 1.7 meV, which is four spacings of the lower half of the modes. The modes have Bose–Einstein statistics, and the structure is frozen at every temperature. Anharmonicity, the long free paths of sound waves, any electrons' heat and a film's interfaces are left out.", "known_error": "It usually reads low, and it failed its check on films. For about 55 bulk oxide glasses at room temperature, it gave a median 0.8 of the measured value, and 0.65 to 1.1 for eight in ten. About a quarter of those were measured as diffusivities, which we multiplied by our own heat capacities. For 19 oxide and nitride films the median was 0.8 too, but that range was 0.5 to 1.6, and it predicted the changes between one laboratory's films no better than assuming none. In–Zn and In–Ga–Zn oxides read 0.45 to 0.75, and no oxide of Hf or Zr could be checked. Other temperatures are nearly unchecked, and the cold values can be much lower still, as Si₃N₄'s was at 100 K.", "at_300_k_w_per_m_k": 0.852, "along_x_y_and_z_at_300_k_w_per_m_k": [0.927, 0.85, 0.78], "by_temperature_w_per_m_k": {"100 K": 0.392, "150 K": 0.56, "200 K": 0.685, "250 K": 0.779, "300 K": 0.852, "400 K": 0.956, "500 K": 1.02, "600 K": 1.07}}, "dielectric_response": {"method": "Perturbation theory in r²SCAN+rVV10 by our DFT code, on a shifted 2×2×2 mesh, with the ions' part from the harmonic modes at Γ. One soft mode can dominate that part in a cell.", "known_error": "These weren't themselves checked against measurements. In 356 oxide cells both constants were a median 2% above those of a method in VASP, whose static constant erred by about 25% against measured oxides. That one was 1.6 to 1.8 times too high for five of nine films with much La or Zr, and only 0.4 to 0.6 of the four highest measured constants, those of Nb₂O₅, SrTa₂O₆, LaLuO₃ and a bismuth borate.", "electronic_dielectric_constant": 2.37, "static_dielectric_constant": 4.22, "mean_born_charges_e": {"B": 2.12, "N": -1.89, "O": -1.64, "Si": 3.26}}, "notes_on_the_results": {"caution": ["In this cell, as last relaxed in r²SCAN+rVV10 by our DFT code, boron has only two neighbours within 2 Å at 1 of 13 sites. The learned potential's fast quench often leaves such atoms, which a real glass needn't have. In r²SCAN+rVV10, cells with them typically have a harmonic mode at 1,800 to 2,100 cm⁻¹, which cells without them lack."]}, "run_times": ["r²SCAN+rVV10 relaxation, perturbation theory with a field and Allen–Feldman sums in our DFT code (103 atoms): 436 s on 16 vCPUs (AMD EPYC)."]}